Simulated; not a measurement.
{"material": "R-3m PdCoO₂(01-12) on Pm-3m RuAl(110)", "family": "joints between two conductors", "design": {"substrate": "RuAl", "film": "PdCoO2", "fit": 1}, "method": "One abrupt interface between two stoichiometric slabs in vacuum, at 0 K, with the film strained to the substrate. Indices are on the axes of each space group's standard setting. Each crystal was relaxed beforehand in r²SCAN+rVV10 in VASP. The learned potential PET-MAD ranked its faces and endings, and with D3 chose the arrangement, and but for magnetic metals and some other magnets set the film's thinning and inner displacements and each slab's far face, which DFT holds as they are. r²SCAN+rVV10 in our DFT code (PAW, 480 eV, dipole correction) relaxed up to 6 Å on each side of the interface, and the same atoms of each slab alone, for up to three pairs of endings. The values are those of the pair with the highest work of separation less the cost of its two cuts, which is the potential's less what the bare slabs gain in DFT.", "check_against_measurements": {"summary": "The works were compared with published values for 30 pairs. The 6 pairs of solid elements, whose values rest on estimated surface energies, were 0.27 J/m² off (root mean square), but the 24 of a metal on a carbide, nitride or boride, mostly measured as liquid drops and then raised by 28% (the median by which the solid metals' calculated surface energies exceed their liquids' measured surface tensions), were 1.3 J/m² too high on average, and their differences hardly beat predicting none (1.15 against 1.26 J/m²). The work functions of 41 faces, nearly all of elements, were 0.31 eV off, and 0.11 eV too low on average. Works between other compounds, and the distance, are unchecked. About a fifth of the library was added after this comparison: most of its magnets, ordered alloys and semimetals, every crystal of over 24 atoms, and those with Pr, Nd or a noble gas.", "properties": {"work of separation": {"bar": "missed, with an error in a change of 1.18 J/m², against a bar of 0.45 and 1.44 for predicting no change", "least_change_taken_as_resolved": "1.45 J/m²"}, "contact potential": {"bar": "missed, with an error in a change of 0.41 eV, against a bar of 0.30 and 0.82 for predicting no change", "least_change_taken_as_resolved": "0.45 eV"}}}, "warnings": ["Nothing tests how far the two crystals would react in time, or whether this interface could be grown. Other faces, endings or oxygen contents can give very different values."], "substrate": {"formula": "RuAl", "space_group": "Pm-3m", "lattice_lengths_A": [2.979, 2.979, 2.979], "face": "(110)", "cells_in_the_ending": 1, "outer_planes_before_relaxing": "RuAl, RuAl at 2.1 Å", "on_the_relaxed_bare_face": "each element's outermost atom lies at a depth of 0.0 Å for Ru and 0.0 Å for Al", "bare_work_function_eV": 4.82}, "film": {"formula": "PdCoO2", "space_group": "R-3m", "lattice_lengths_A": [2.817, 2.817, 17.74], "face": "(01-12)", "cells_in_the_ending": 1, "outer_planes_before_relaxing": "O, PdCo at 0.5 Å, O at 1.1 Å, O at 2.4 Å", "on_the_relaxed_bare_face": "each element's outermost atom lies at a depth of 0.0 Å for O, 0.6 Å for Co and 0.6 Å for Pd", "note": "The lattice lengths are the unstrained crystal's, and the bare levels the strained film's.", "bare_work_function_eV": 5.16}, "fit": "3 cells of PdCoO₂(01-12) on 4 of RuAl(110), with [01-1-1] along [001], in 50.2 Å² and 108 atoms; the film is strained by −0.3% and −2.9% in the plane and +1.7% along its normal", "values": {"work_of_separation_J_per_m2": 2.83, "shortest_distance_across_A": 1.96, "contact_potential_eV": 0.34}, "standard_errors": {}, "definitions": {"work_of_separation_J_per_m2": "The energy to part the interface into two relaxed slabs, with the film still strained.", "shortest_distance_across_A": "The shortest distance between an atom of the substrate and one of the film.", "contact_potential_eV": "The film's work function less the substrate's, on the bare faces that join."}, "search": ["the learned potential PET-MAD, with D3's dispersion, relaxed 32 placings, and has a work of separation of 3.03 J/m² for this one", "RuAl ends, before relaxing and in one cell of its face, in RuAl, RuAl at 2.1 Å", "PdCoO₂ ends, before relaxing and in one cell of its face, in O, PdCo at 0.5 Å, O at 1.1 Å, O at 2.4 Å"], "other_endings": [], "bonding": "shortest distance across 1.96 Å (O–Al, the film's atom first); contacts within 1.17 times their covalent radii and 0.7 Å of both atoms' shortest: O–Al 4.0 per nm² at 1.96 Å, O–Ru 6.0 per nm² at 1.96–2.30 Å, Co–Ru 6.0 per nm² at 2.42–2.66 Å, Pd–Ru 6.0 per nm² at 2.60–2.75 Å, Co–Al 4.0 per nm² at 2.72 Å", "structure": {"cell_A": [[5.957, 0.0, 0.0], [0.0, 8.425, 0.0], [0.0, 0.0, 36.0]], "symbols": "Ru Al Ru Al Ru Al Ru Al Ru Al Ru Al Ru Al Ru Al Ru Al Ru Al Ru Al Ru Al Ru Al Ru Al Ru Al Ru Al Ru Al Ru Al Ru Al Ru Al Ru Al Ru Al Ru Al Ru Al O Co Pd O O Co Pd O O Co Pd O O Co Pd O O Co Pd O O Co Pd O O Co Pd O O Co Pd O O Co Pd O O Co Pd O O Co Pd O O Co Pd O O Co Pd O O Co Pd O O Co Pd O", "substrate_atoms": 48, "positions_from_the_learned_potential_A": [[0.0, 2.1, 6.5], [1.49, 8.42, 6.54], [0.0, 8.42, 8.61], [1.49, 2.1, 8.58], [0.0, 2.1, 10.68], [1.49, 8.42, 10.69], [0.0, 8.42, 12.79], [1.48, 2.1, 12.78], [5.96, 2.1, 14.92], [1.53, 0.0, 14.86], [0.06, 0.0, 16.96], [1.52, 2.11, 16.94], [0.0, 6.32, 6.5], [1.49, 4.21, 6.54], [0.0, 4.21, 8.61], [1.49, 6.31, 8.58], [0.0, 6.32, 10.68], [1.49, 4.21, 10.69], [0.0, 4.21, 12.79], [1.48, 6.32, 12.78], [5.95, 6.33, 14.92], [1.46, 4.21, 14.9], [5.93, 4.21, 17.09], [1.52, 6.31, 16.94], [2.98, 2.1, 6.5], [4.47, 8.42, 6.54], [2.98, 8.42, 8.61], [4.47, 2.1, 8.58], [2.98, 2.1, 10.68], [4.47, 8.42, 10.69], [2.99, 0.0, 12.78], [4.48, 2.11, 12.78], [2.97, 2.12, 14.85], [4.47, 0.0, 14.89], [3.02, 0.0, 16.96], [4.42, 2.1, 16.93], [2.98, 6.32, 6.5], [4.47, 4.21, 6.54], [2.98, 4.21, 8.61], [4.47, 6.31, 8.58], [2.98, 6.32, 10.68], [4.47, 4.21, 10.69], [2.97, 4.21, 12.78], [4.48, 6.32, 12.78], [2.97, 6.31, 14.86], [4.46, 4.21, 14.84], [3.0, 4.21, 16.92], [4.42, 6.33, 16.93], [2.29, 1.4, 29.5], [3.29, 8.42, 28.89], [0.44, 1.4, 28.86], [4.46, 1.4, 28.37], [2.86, 8.42, 27.1], [3.96, 1.4, 26.54], [0.98, 8.42, 26.51], [5.05, 0.0, 25.95], [3.42, 1.4, 24.72], [4.52, 0.0, 24.14], [1.54, 1.4, 24.14], [5.62, 1.4, 23.55], [3.98, 0.0, 22.33], [5.07, 1.4, 21.74], [2.1, 0.0, 21.74], [0.21, 0.0, 21.17], [4.55, 1.4, 19.9], [5.64, 0.0, 19.34], [2.67, 1.41, 19.3], [0.74, 1.43, 18.59], [2.29, 4.21, 29.5], [3.29, 2.81, 28.89], [0.44, 4.21, 28.86], [4.46, 4.21, 28.37], [2.86, 2.81, 27.1], [3.96, 4.21, 26.54], [0.98, 2.81, 26.51], [5.05, 2.81, 25.95], [3.42, 4.21, 24.72], [4.52, 2.81, 24.14], [1.54, 4.21, 24.14], [5.62, 4.21, 23.56], [3.98, 2.81, 22.33], [5.09, 4.21, 21.75], [2.09, 2.79, 21.77], [0.22, 2.79, 21.17], [4.54, 4.21, 19.96], [5.61, 2.83, 19.3], [2.64, 4.21, 19.48], [0.74, 4.21, 18.89], [2.29, 7.02, 29.5], [3.29, 5.61, 28.89], [0.44, 7.02, 28.86], [4.46, 7.02, 28.37], [2.86, 5.62, 27.1], [3.96, 7.02, 26.54], [0.98, 5.62, 26.51], [5.05, 5.62, 25.95], [3.42, 7.02, 24.72], [4.52, 5.62, 24.14], [1.54, 7.02, 24.14], [5.62, 7.02, 23.55], [3.98, 5.62, 22.33], [5.07, 7.02, 21.74], [2.09, 5.64, 21.77], [0.22, 5.64, 21.17], [4.55, 7.03, 19.9], [5.61, 5.6, 19.3], [2.67, 7.02, 19.3], [0.74, 7.0, 18.58]], "relaxed_positions_A": [[0.0, 2.1, 6.5], [1.49, 8.42, 6.54], [0.0, 8.42, 8.61], [1.49, 2.1, 8.58], [0.0, 2.1, 10.68], [1.49, 8.42, 10.69], [-0.0, 8.42, 12.78], [1.49, 2.1, 12.79], [5.96, 2.09, 14.93], [1.54, -0.0, 14.86], [0.06, -0.0, 16.96], [1.52, 2.12, 16.95], [0.0, 6.32, 6.5], [1.49, 4.21, 6.54], [0.0, 4.21, 8.61], [1.49, 6.31, 8.58], [0.0, 6.32, 10.68], [1.49, 4.21, 10.69], [0.01, 4.21, 12.78], [1.49, 6.32, 12.79], [5.96, 6.33, 14.93], [1.47, 4.21, 14.9], [5.95, 4.21, 17.06], [1.52, 6.31, 16.95], [2.98, 2.1, 6.5], [4.47, 8.42, 6.54], [2.98, 8.42, 8.61], [4.47, 2.1, 8.58], [2.98, 2.1, 10.68], [4.47, 8.42, 10.69], [2.99, -0.0, 12.78], [4.48, 2.11, 12.8], [2.98, 2.11, 14.87], [4.47, -0.0, 14.9], [2.99, -0.0, 17.0], [4.44, 2.1, 16.95], [2.98, 6.32, 6.5], [4.47, 4.21, 6.54], [2.98, 4.21, 8.61], [4.47, 6.31, 8.58], [2.98, 6.32, 10.68], [4.47, 4.21, 10.69], [2.97, 4.21, 12.77], [4.48, 6.31, 12.8], [2.98, 6.31, 14.87], [4.46, 4.21, 14.83], [3.0, 4.21, 16.94], [4.44, 6.32, 16.95], [2.27, 1.4, 29.51], [3.28, 8.42, 28.91], [0.43, 1.4, 28.87], [4.45, 1.4, 28.39], [2.85, 8.42, 27.12], [3.95, 1.4, 26.56], [0.96, 8.43, 26.53], [5.04, 0.0, 25.97], [3.41, 1.4, 24.73], [4.51, 0.0, 24.16], [1.53, 1.4, 24.16], [5.61, 1.4, 23.58], [3.97, 0.0, 22.35], [5.07, 1.4, 21.76], [2.09, 0.0, 21.77], [0.21, 0.0, 21.19], [4.54, 1.39, 19.93], [5.62, 0.0, 19.35], [2.65, 1.41, 19.33], [0.75, 1.44, 18.62], [2.27, 4.21, 29.51], [3.28, 2.81, 28.91], [0.43, 4.21, 28.87], [4.45, 4.21, 28.39], [2.85, 2.81, 27.12], [3.95, 4.21, 26.56], [0.96, 2.81, 26.53], [5.04, 2.81, 25.97], [3.41, 4.21, 24.73], [4.51, 2.81, 24.16], [1.53, 4.21, 24.16], [5.61, 4.21, 23.58], [3.97, 2.81, 22.35], [5.08, 4.21, 21.77], [2.08, 2.79, 21.8], [0.21, 2.79, 21.19], [4.52, 4.21, 19.98], [5.59, 2.83, 19.31], [2.61, 4.21, 19.51], [0.73, 4.21, 18.88], [2.27, 7.02, 29.51], [3.28, 5.61, 28.91], [0.43, 7.02, 28.87], [4.45, 7.02, 28.39], [2.85, 5.62, 27.12], [3.95, 7.02, 26.56], [0.96, 5.62, 26.53], [5.04, 5.62, 25.97], [3.41, 7.02, 24.73], [4.51, 5.62, 24.16], [1.53, 7.02, 24.16], [5.61, 7.02, 23.58], [3.97, 5.62, 22.35], [5.07, 7.02, 21.76], [2.08, 5.64, 21.8], [0.21, 5.63, 21.19], [4.54, 7.04, 19.93], [5.59, 5.59, 19.31], [2.65, 7.02, 19.33], [0.75, 6.99, 18.62]], "largest_force_eV_per_A": 0.013}, "run_times": ["structure search with the learned potential PET-MAD and D3 (108 atoms): 208 s on 16 vCPUs (AMD EPYC).", "r²SCAN+rVV10 relaxation of a slab in our DFT code, 3 runs (48 to 108 atoms): 48 to 234 s each on 16 vCPUs (AMD EPYC, Intel Xeon).", "r²SCAN+rVV10 single point of a slab in our DFT code, 3 runs (48 to 108 atoms): 30 to 246 s each on 16 vCPUs (AMD EPYC, Intel Xeon)."]}